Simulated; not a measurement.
{"formula": "La6WO12", "space_group": "R-3", "property": "vacancy", "of": {"defect": "O vacancy", "site": ["O", "18f", 0.04, 0.8649, 0.8937], "charge": 0}, "method": {"name": "r²SCAN supercell, relaxed in a fixed cell", "program": "dft", "known_error": "In 25 pure metals the vacancy's energy was 0.3 eV from the measured one on average and up to 1.1 eV off, and O's in twelve oxides 0.8 eV and up to 1.9; no alloy or metallic compound was checked, and of magnetic compounds only two oxides, whose O vacancies were 0.3 and 0.9 eV too high."}, "notes": ["It is in a supercell of 76 atoms that repeats every 10.3 Å.", "In the compound the chemical potential of O is at most its element's, and wherever it is lower, the vacancy costs less by as much.", "Only the neutral defect was calculated, though in a crystal with a gap a charged one may cost less.", "An element's sites are numbered in the order in which the structure lists them.", "The values leave out spin–orbit coupling.", "The remaining notes are on the crystal's structure and ground state.", "In a wide-gap oxide of Ti, V, Nb, Ta, Mo or W, the gap in r²SCAN is typically 0 to 15% below the measured edge of absorption, by our tests."], "values": {"formation_energy_with_its_atom_put_in_its_element_eV": 5.97, "the_same_with_no_atom_moved_eV": 6.54, "element_as": "O₂ molecules", "change_of_net_moment_muB": 0.0}, "structure": {"cell": {"a": 10.305, "c": 9.935}, "sites": [["La", "18f", 0.0477, 0.7916, 0.6487], ["W", "3a", 0, 0, 0], ["O", "18f", 0.0372, 0.8095, 0.4045], ["O", "18f", 0.04, 0.8649, 0.8937]], "relaxed_in": "r²SCAN", "starting_structure": "a calculated one from the Alexandria database"}, "ground_state": {"method": "r²SCAN", "program": "dft", "energy_above_hull_meV_per_atom": 0, "magnetic_order": "none"}, "notes_on_the_results": {"notes": ["Of the sites that DFT relaxed, the cheapest is O2.", "Relaxing moves the nearest atom, W, by 0.20 Å outwards.", "The crystal's gap in r²SCAN is 3.59 eV, and the vacancy leaves 2.0 electrons in it, about 2.7 eV above the valence band.", "A learned potential (PET-OMat) gave DFT its first guesses, and found no other low minimum by pushing the atoms around this vacancy. Also relaxed: O1, 0.27 eV higher (its largest move is La's 0.20 Å and its highest filled level lies about 3.1 eV above the valence band)."]}, "run_times": {"this_property": ["The learned potential PET-OMat, relaxations of a supercell with a vacancy (75 atoms, 2 defect positions): 45 s on 16 vCPUs (AMD EPYC).", "r²SCAN relaxation in a fixed cell, 5 runs (2×2×2 k-mesh): from 52 s (75 atoms, 8 steps) to 6.2 min (75 atoms, spin-polarised, 10 steps) on 16 vCPUs, summing to 14 min.", "r²SCAN single point, 9 runs (75 atoms, spin-polarised): from 1.9 min to 3.3 min (both of those: 2×2×2 k-mesh) on 16 vCPUs (Intel Xeon), summing to 22 min.", "r²SCAN single point, 2 runs (19 atoms): 7 s (32 k-points) and 8 s (4×4×4 k-mesh) on 4 vCPUs (AMD EPYC 9R45).", "Together these used 9.8 vCPU-hours.", "Its runs, timed or not, include those on the perfect crystal, but not any shared ones behind its element's energy."]}}